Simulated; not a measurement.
{"formula": "Cs3P6N11", "space_group": "P4_132", "property": "Bader charges", "method": {"name": "r²SCAN, with Bader's analysis of the density", "program": "our DFT code", "known_error": "In our tests on over 100 crystals, our DFT code's and VASP's mean charges of an element differed by 0.01 e in the median, and by about 0.3 e at most, in perchlorates, where our DFT code's match a calculation with all the electrons."}, "notes": ["Sites are numbered by element in the order of the structure's list, and are given only where an element's atoms differ by 0.05 e or more.", "A Bader charge is not an oxidation state: in a salt it's usually smaller, and in an alloy it also counts how the atoms share the space.", "Our own script averages the atoms' charges, and gives any maximum of the density on a bond between two like atoms of a non-metal or metalloid to those atoms.", "The remaining notes are on the crystal's structure and ground state.", "The gap in r²SCAN is typically 20 to 30% too narrow, by our tests."], "structure": {"cell": {"a": 10.682}, "sites": [["Cs", "4a", 0.375, 0.375, 0.375], ["Cs", "8c", 0.7711, 0.7711, 0.7711], ["P", "24e", 0.0424, 0.4503, 0.1815], ["N", "8c", 0.1932, 0.1932, 0.1932], ["N", "12d", 0.125, 0.1829, 0.4329], ["N", "24e", 0.0076, 0.3354, 0.2744]], "relaxed_in": "r²SCAN", "starting_structure": "a calculated one from the Materials Project"}, "values": {"mean_charges_e": {"Cs": 0.85, "P": 3.63, "N": -2.21}, "charges_of_unlike_sites_e": {"N1": -2.25, "N2": -2.2, "N3": -2.2}, "mean_basin_volumes_Å3": {"Cs": 34.8, "P": 3.4, "N": 16.4}}, "ground_state": {"method": "r²SCAN", "program": "our DFT code", "energy_above_hull_meV_per_atom": 0, "magnetic_order": "none"}, "run_times": {"this_property": ["Our DFT code, r²SCAN single point with Bader charges (80 atoms, 32 k-points): 65 s on 16 vCPUs (AMD EPYC)."]}}